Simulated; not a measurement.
{"formula": "BiMn2O5", "space_group": "Pbam", "property": "the elastic constants, and the bulk, shear and Young's moduli, in a hybrid", "method": {"name": "small strains in a hybrid, starting from the crystal as relaxed in r²SCANh", "program": "dft", "run_in": "r²SCANh", "as_run": ["The DFT code strained the relaxed crystal in r²SCANh. Its stresses aren't corrected for its coarse k-mesh, since r²SCAN may not hold this insulator's state."], "by_quantity": ["bulk modulus: r²SCANh, Hill's mean"], "in_general": "The crystal is strained slightly along each independent direction, in the hybrid that relaxed it and its own magnetic order. Each cell's atoms are relaxed on a coarse k-mesh, and r²SCAN's change of stress on a fine one corrects for that, except in a magnetic or correlated insulator, or where a strain nearly closes r²SCAN's gap. The moduli are Hill's means at 0 K. The DFT code relaxes the crystal and each strained cell's atoms, and gives the stresses. Our own scripts combine them and fit the constants."}, "notes": ["The DFT code strained the relaxed crystal in r²SCANh. Its stresses aren't corrected for its coarse k-mesh, since r²SCAN may not hold this insulator's state."], "values": {"bulk_modulus_in_GPa": 150, "shear_modulus_in_GPa": 77, "Young's_modulus_in_GPa": 196}, "structure": {"cell": {"a": 7.551, "b": 8.522, "c": 5.726}, "sites": [["Bi", "4g", 0.1597, 0.3347, 0], ["Mn", "4e", 0, 0, 0.2602], ["Mn", "4h", 0.0929, 0.6494, 0.5], ["O", "4f", 0, 0.5, 0.2856], ["O", "4g", 0.1532, 0.0549, 0], ["O", "4h", 0.1432, 0.0734, 0.5], ["O", "8i", 0.1124, 0.8011, 0.2543]], "relaxed_in": "r²SCANh", "starting_structure": "a measured one from the Crystallography Open Database"}, "notes_on_the_results": {"notes": ["Elastic constants in GPa (atoms relaxed under strains of about 1%, x along a and y in the plane of a and b): C₁₁ = 166, C₁₂ = 110, C₁₃ = 87.5, C₂₂ = 320, C₂₃ = 126, C₃₃ = 297, C₄₄ = 84.8, C₅₅ = 81.0, C₆₆ = 73.3.", "A polycrystal, by Hill's mean: bulk modulus 150 GPa, shear modulus 76.6 GPa, Young's modulus 196 GPa, Poisson's ratio 0.28."]}, "run_times": {"this_calculation": ["r²SCANh relaxation in a fixed cell for the elastic constants, 7 runs (64 atoms, 6 k-points, spin-polarised): from 74 s (3 steps) to 2.6 min (6 steps) on 32 vCPUs (AMD EPYC), summing to 13 min."]}}